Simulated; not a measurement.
{"formula": "Tl5Br4Cl", "space_group": "Immm", "property": "Bader charges", "method": {"name": "r²SCAN+rVV10, with Bader's analysis of the density", "program": "our DFT code", "known_error": "In our tests on over 100 crystals, our DFT code's and VASP's mean charges of an element differed by 0.01 e in the median, and by about 0.3 e at most, in perchlorates, where our DFT code's match a calculation with all the electrons."}, "notes": ["A Bader charge is not an oxidation state: in a salt it's usually smaller, and in an alloy it also counts how the atoms share the space.", "Our own script averages the atoms' charges, and gives any maximum of the density on a bond between two like atoms of a non-metal or metalloid to those atoms.", "The values leave out spin–orbit coupling.", "The remaining notes are on the crystal's structure and ground state.", "Without spin–orbit coupling, the gap in r²SCAN+rVV10 of a halide of Tl or Pb is typically about 10% too narrow.", "With spin–orbit coupling a gap in r²SCAN+rVV10 is usually too narrow, so it needn't be nearer the real one than the gap without."], "values": {"mean_charges_e": {"Tl": 0.68, "Br": -0.67, "Cl": -0.73}, "mean_basin_volumes_Å3": {"Tl": 32.7, "Br": 38.7, "Cl": 33.1}}, "structure": {"cell": {"a": 4.64, "b": 6.555, "c": 23.115}, "sites": [["Tl", "2a", 0, 0, 0], ["Tl", "4i", 0, 0, 0.2024], ["Tl", "4i", 0, 0, 0.4059], ["Br", "4j", 0.5, 0, 0.1009], ["Br", "4j", 0.5, 0, 0.3041], ["Cl", "2d", 0.5, 0, 0.5]], "relaxed_in": "r²SCAN+rVV10", "starting_structure": "a calculated one from the Alexandria database"}, "ground_state": {"method": "r²SCAN+rVV10", "program": "our DFT code", "energy_above_hull_meV_per_atom": 36, "magnetic_order": "none"}, "run_times": {"this_property": ["Our DFT code, r²SCAN+rVV10 single point with Bader charges (10 atoms, 120 k-points): 45 s on 4 vCPUs (Intel Xeon)."]}}